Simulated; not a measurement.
{"formula": "Ag2Ni2F7", "space_group": "Fd-3m", "property": "band gap", "method": {"name": "HSE06, without phonons or spin–orbit coupling", "program": "dft", "known_error": "In our tests HSE06 and r²SCAN disagreed on which magnets are half-metals, as on Co₂MnSi and Co₂FeSi, and we have no test of one spin's gap against measurement."}, "notes": ["HSE06 exaggerates a metal's splitting of the spins, and can make a half-metal of one that really has no such gap, or no moments.", "The calculation keeps the crystal's symmetry, so it could miss a gap that needs orbitals or charges to order, or atoms to pair.", "The remaining notes are on the crystal's structure and ground state.", "r²SCAN+U can choose the wrong magnetic order, or give one to a crystal that really has none."], "caution": "The crystal's structure or ground state is in some doubt; see the notes after the results.", "values": {"band_gap_eV": 0.0, "gap_of_one_spin_eV": 4.32, "sizes_of_the_largest_moments_within_atomic_spheres_μB": {"Ni": 1.79, "Ag": 0.33, "F": 0.18}}, "structure": {"origin_choice": 2, "cell": {"a": 10.307}, "sites": [["Ag", "16c", 0, 0, 0], ["Ni", "16d", 0.5, 0.5, 0.5], ["F", "8a", 0.125, 0.125, 0.125], ["F", "48f", 0.4222, 0.125, 0.125]], "relaxed_in": "r²SCAN+U (U = 2.4 eV on Ni)", "starting_structure": "a calculated one from the Alexandria database"}, "ground_state": {"method": "r²SCAN+U", "program": "dft", "energy_above_hull_meV_per_atom": 1, "band_gap_eV": 0.0, "magnetic_order": "ferrimagnetic", "kind_of_order_is_decided_in_this_method": false}, "notes_on_the_results": {"notes": ["It is a half-metal in HSE06: the majority spin has a gap of 4.32 eV, with the Fermi level about 0.8 eV above the gap's lower edge.", "In r²SCAN+U it is a half-metal too.", "The remaining notes are on the crystal's structure and ground state.", "The magnetic order is undecided, since the lowest states are too close to rank with confidence.", "The ground state's Fermi level lies about 0.2 eV below a gap of about 2.7 eV, with 2 holes between them for every 22 atoms.", "The crystal comes out as a metal with its U, which suits insulators: a U favours moments, and an order of charges or orbitals that would open a gap can be missed."]}, "run_times": {"this_property": ["HSE06 single point with band energies (22 atoms, 4×4×4 k-mesh, bands at 1 k-point, spin-polarised): 2.0 min on 16 vCPUs (AMD EPYC).", "HSE06 single point with band energies (22 atoms, 4×4×4 k-mesh, bands at 1 k-point, spin-polarised): 67 s on 32 vCPUs (AMD EPYC).", "PBEsol+U single point, 2 runs (22 atoms, 2×2×2 k-mesh, spin-polarised): 8 to 10 s each on 4 vCPUs (AMD EPYC).", "PBEsol+U search for the lowest filling of the orbitals (22 atoms, 2×2×2 k-mesh, spin-polarised, light settings): 14 s on 4 vCPUs (AMD EPYC).", "Together these used 70 vCPU-minutes."]}}